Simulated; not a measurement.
{"formula": "NaTlCo2Cl6", "space_group": "C2/c", "property": "orbital make-up of the electronic states", "method": {"name": "r²SCAN+U+rVV10 (U = 2.3 eV on Co), with Löwdin's projections of the states", "program": "our DFT code", "known_error": "In our tests on eleven compounds of Cr to Ni, VASP's U, which acts on other orbitals than our DFT code's, gave the d states 1 to 9 points more of the valence edge, in one made the lowest empty state another band's, and moved the d states' centre up by up to 0.4 eV and the anion's p down by up to 0.6 in the five where those were compared, while another choice of orbitals often changes a share by 10 to 60% of itself."}, "notes": ["Our DFT code projects the states on free atoms' orbitals, made orthogonal by Löwdin's method, and our own script averages over energy, so counts and shares are approximate.", "A shell's centre is the mean energy of the middle 80% of its filled states, over all its element's atoms, and its marks are the means around their 10% and 90% points. Its count includes its share of the bonds, so a formally empty shell has one too.", "Energies are from the valence-band top, and states are counted down to −12 eV, or −17 for Tl 6s, Tl 6p and Cl 3p. A shell may have gaps between its marks, so its centre is a mean and needn't be a level. Weight in a distant band can pull a mark far out, and the centre too.", "The U lowers the filled states of the shell that it acts on and raises the empty ones, so these figures depend on its size.", "The shares of the highest filled and the lowest empty state are means over any states that are degenerate with them. Those within 0.3 eV can differ, since a flatter band nearby can outweigh that state.", "The rest of the states lies in shells that aren't named, such as most elements' outer s, or in no orbital, as between the atoms. Most metals' empty p shells aren't projected on, so their neighbours' counts and shares take in part of that weight.", "These states are calculated without spin–orbit coupling, which would split Tl 6p.", "The remaining notes are on the crystal's structure and ground state.", "In our tests on five chlorides and bromides, the gap in r²SCAN with a U was up to 1.5 eV too narrow.", "r²SCAN+U+rVV10 can choose the wrong magnetic order, or give one to a crystal that really has none."], "caution": "The crystal's structure or ground state is in some doubt; see the notes after the results.", "structure": {"cell": {"a": 13.844, "b": 12.816, "c": 6.227, "beta": 102.02}, "sites": [["Na", "4e", 0, 0.2025, 0.25], ["Tl", "4e", 0, 0.6012, 0.25], ["Co", "8f", 0.221, 0.0801, 0.5927], ["Cl", "8f", 0.1083, 0.1917, 0.6653], ["Cl", "8f", 0.1213, 0.3854, 0.2422], ["Cl", "8f", 0.1915, 0.0852, 0.2131]], "relaxed_in": "r²SCAN+U+rVV10 (U = 2.3 eV on Co)", "starting_structure": "a calculated one from the Alexandria database"}, "values": {"filled_shells": {"Tl 6s": {"electrons_per_atom": 1.9, "centre_eV": -2.99, "lower_mark_eV": -4.9, "upper_mark_eV": -0.4}, "Tl 6p": {"electrons_per_atom": 0.7, "centre_eV": null, "lower_mark_eV": null, "upper_mark_eV": -1.2}, "Co 3d": {"electrons_per_atom": 7.2, "centre_eV": -3.07, "lower_mark_eV": -4.9, "upper_mark_eV": -0.6}, "Cl 3p": {"electrons_per_atom": 5.6, "centre_eV": -2.04, "lower_mark_eV": -4.1, "upper_mark_eV": -0.6}}, "shares_within_0.3_eV_of_the_valence_band_top_percent": {"Cl 3p": 63, "Co 3d": 26, "Tl 6s": 9, "the rest": 1}, "shares_within_0.3_eV_of_the_conduction_band_bottom_percent": {"Co 3d": 84, "Cl 3p": 9, "Tl 6p": 2, "the rest": 5}, "shares_of_the_highest_filled_state_percent": {"Cl 3p": 67, "Co 3d": 21, "Tl 6s": 11, "the rest": 1}, "shares_of_the_lowest_empty_state_percent": {"Co 3d": 82, "Cl 3p": 7, "Tl 6p": 5, "the rest": 6}}, "ground_state": {"method": "r²SCAN+U+rVV10", "program": "our DFT code", "energy_above_hull_meV_per_atom": 88, "magnetic_order": "antiferromagnetic"}, "notes_on_the_results": {"notes": ["Part of Tl 6p lies far down, among the s bands, which pull its lower mark down to −14.3 eV, and can pull its centre too, which comes out at −5.05 eV, so neither is given as a value.", "The remaining notes are on the crystal's structure and ground state.", "The crystal's relaxation moved far from the starting structure.", "The electrons with a U may settle in several states, and this is the lowest that a search found in this cell."]}, "run_times": {"this_property": ["Our DFT code, r²SCAN+U+rVV10 single point with density of states (20 atoms, 36 k-points, 324-point k-mesh for the density of states, spin-polarised): 4.0 min on 16 vCPUs (Intel Xeon)."]}}